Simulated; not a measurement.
{"formula": "Fe3GaGe2", "space_group": "P6/mmm", "property": "Raman spectrum", "method": {"name": "harmonic modes at Γ, from force constants by displacements in r²SCAN", "program": "The DFT code, with our own scripts for the modes and their symmetries", "known_error": "In our tests on 8 metals, half of 23 measured Raman lines were met within 2.1%, but three were 13 to 15% off."}, "notes": ["The lines' areas aren't calculated.", "Scattering by magnons is left out.", "The k-points can move a metal's low modes far: in our tests a denser mesh raised one by half in one metal, and made a large imaginary one real in another.", "The remaining notes are on the crystal's structure and ground state.", "r²SCAN puts the magnetic metals Cr, Fe and Co too low in energy beside many of their compounds, so one that has been made can seem unstable, most of all where that element is among its competing phases.", "r²SCAN can give a metal moments that are too large, or that the real one lacks, and can choose the wrong order."], "caution": "Some of these results are doubtful; see the notes after them.", "structure": {"cell": {"a": 4.986, "c": 4.05}, "sites": [["Fe", "3f", 0.5, 0, 0], ["Ga", "1a", 0, 0, 0], ["Ge", "2d", "1/3", "2/3", 0.5]], "relaxed_in": "r²SCAN", "starting_structure": "a calculated one, made by putting other elements into a structure from the Materials Project or the Crystallography Open Database and relaxing it with the learned potential PET-OMat"}, "values": {"lines_allowed_by_symmetry": 1, "strongest_line_cm-1": 164, "strongest_line_percent_of_area": null, "strongest_line_efficiency_1e-9_per_cm_per_sr": null, "total_efficiency_1e-9_per_cm_per_sr": null, "lines": [{"frequency_cm-1": 164, "symmetry": "E2g", "kinetic_energy_and_motion": "Ge 100%"}], "optical_modes_by_where_symmetry_allows_them": {"Raman": "E2g", "infrared": "2A2u + 3E1u", "neither Raman nor infrared": "B1g + B1u + B2u + E2u"}}, "ground_state": {"method": "r²SCAN", "program": "dft", "energy_above_hull_meV_per_atom": 1, "magnetic_order": "antiferromagnetic"}, "notes_on_the_results": {"notes": ["In r²SCAN the crystal has no gap, so any laser would be in resonance.", "A separate calculation of its harmonic spectrum, by frozen waves, found no imaginary mode at its own wavevectors."]}, "run_times": {"this_property": ["r²SCAN finite-difference Γ-point phonons with their ground state (12 atoms, 600 k-points, spin-polarised): 16 min on 16 vCPUs (Intel Xeon)."]}}